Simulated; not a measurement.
{"formula": "ZrTa3Nb4", "space_group": "P4/mmm", "property": "optical response and colour of a metal", "method": {"name": "r²SCAN", "program": "dft", "known_error": "In our tests on 21 metals, its reflectance near 633 nm missed the measured one by 4 percentage points in the median, but by 19 to 28 in copper, TiN and AuAl₂, and in an earlier test by 38 in VN."}, "notes": ["The spectrum is that of independent particles, without local fields or spin–orbit coupling. The free electrons' damping isn't calculated, but taken as 0.1 eV. The transitions between bands are smeared by 0.1 eV, and their lifetimes, which would smooth peaks and dips, are left out.", "A reflectance is a flat surface's at normal incidence, and the colour is that of its mirror reflection in daylight. They and ε are means over polarisations. The film is free-standing and has that mean ε, and the sunlight is AM1.5G. The sphere is far smaller than the wavelength, and a value for a range is a mean over photon energy. The dip is the lowest clear local minimum from 390 to 750 nm, and its place is only rough.", "The lowest plasmon is taken as the first energy at which ε₁ rises through zero with an ε₂ under 2, or under 5 if that zero is sharp. The strongest peak of energy loss can lie far higher. Over 8 eV ε₁ often grazes zero, so the plasmon can be many eV wide, and another zero could have counted. Its energy hasn't been tested against measurement."], "structure": {"cell": {"a": 4.703, "c": 6.709}, "sites": [["Zr", "1a", 0, 0, 0], ["Ta", "1b", 0, 0, 0.5], ["Ta", "1c", 0.5, 0.5, 0], ["Ta", "1d", 0.5, 0.5, 0.5], ["Nb", "4i", 0, 0.5, 0.2587]], "relaxed_in": "r²SCAN", "starting_structure": "a calculated one from the Alexandria database"}, "values": {"unscreened_plasma_energy_of_free_electrons_eV": 7.46, "least_unscreened_plasma_energy_over_polarisations_eV": 7.16, "polarisation_of_plasmon_and_onset": "none, as they are those of the mean ε", "lowest_plasmon_eV": 13.54, "interband_onset_eV": null, "reflectance_percent": {"450 nm": 48, "550 nm": 43, "633 nm": 57, "650 nm": 61}, "permittivity_at_633_nm": {"ε1": -5.7, "ε2": 9.9}, "dip_in_reflectance": {"wavelength_nm": 540, "reflectance_percent": 43}, "interband_ε2": {"0.5 eV": 61, "0.75 eV": 20, "1 eV": 17, "1.25 eV": 15, "1.5 eV": 12, "2 eV": 9.3, "3 eV": 18, "5 eV": 18}, "plasmonic_quality_−ε1/ε2_at_633_nm": 0.57, "colour_CIELAB": {"L*": 73, "a*": 9, "b*": -2, "C*": 9}, "sunlight_absorbed_by_an_opaque_piece_percent": 31, "daylight_through_a_10_nm_film_percent": 36, "width_of_hyperbolic_range_eV": 0.0, "absorption_of_a_small_sphere_in_water_um2_per_um3": {"400 to 700 nm": 17, "700 to 1350 nm": 3.5}, "mean_interband_ε2_from_800_to_2500_nm": 20}, "ground_state": {"method": "r²SCAN", "program": "dft", "energy_above_hull_meV_per_atom": 58, "magnetic_order": "none"}, "notes_on_the_results": {"notes": ["The free electrons' plasma energy is 7.46 eV (7.6 across c and 7.2 along c). The mean ε₁ first rises through zero at 2.19 eV, but with an ε₂ of 11 that is too damped to count as a plasmon. The lowest zero that is sharp, or has little loss, is the plasmon at 13.54 eV.", "Up to 8 eV, the mean ε₂ of the transitions between bands has local peaks of 18 at 3.0 eV and 22 at 4.7 eV. It is already over 1 at 0.3 eV, the lowest energy that is looked at, so no onset is given. A clear window, in which it stays under 1 just above the plasmon, is looked for only where the plasmon lies under 5 eV.", "Between 0.5 and 5 eV, a small sphere of it in water absorbs with its most prominent peak at 3.88 eV, where its cross-section for each volume is 29 μm² per μm³ and ε is 0.99 + 13i for the polarisation that absorbs most. The sphere's plasmon needs ε₁ near −3.5 and a small ε₂.", "From 3.28 eV to 3.37 eV, ε₁ is negative for one polarisation and positive for another, and that is the widest of several such stretches. But to count as hyperbolic it has to be larger in size than ε₂ in both, and no such range is 0.05 eV wide. Within that stretch it comes nearest at 3.32 eV, where ε is −0.19 + 16i across c and 0.15 + 16i along c."]}, "run_times": {"this_property": ["r²SCAN single point with independent-particle optics (8 atoms, 392 k-points, 196-point k-mesh for the optics, 140 bands, k·p interpolation between the k-points): 87 s on 4 vCPUs (AMD EPYC)."]}}